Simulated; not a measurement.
{"formula": "Cs3La2YTe6", "space_group": "C2/m", "property": "spin–orbit splittings at the band edges", "method": {"name": "r²SCAN with spin–orbit coupling", "program": "dft", "known_error": "In our tests on 11 semiconductors with no atom heavier than tellurium, r²SCAN's split-off energies were typically 5% under the measured ones (in Carrier and Wei, arXiv:cond-mat/0403409), while its gaps are usually too narrow, and its spin splittings have had only one test against measurement (Sakano et al., arXiv:1205.3005)."}, "notes": ["The bands, and so the gap, were made self-consistent with spin–orbit coupling, with no atom moved.", "The crystal has an inversion, which with time reversal keeps every level twofold, so no band's spins are split.", "Coordinates of k are in the reciprocal axes of the conventional cell.", "The remaining notes are on the crystal's structure and ground state.", "The gap in r²SCAN+rVV10 is typically 20 to 30% too narrow, by our tests.", "With spin–orbit coupling a gap in r²SCAN+rVV10 is usually too narrow, so it needn't be nearer the real one than the gap without."], "structure": {"cell": {"a": 8.061, "b": 13.962, "c": 9.256, "beta": 106.89}, "sites": [["Cs", "2a", 0, 0, 0], ["Cs", "4g", 0, 0.3296, 0], ["La", "4h", 0, 0.1663, 0.5], ["Y", "2d", 0, 0.5, 0.5], ["Te", "4i", 0.2437, 0, 0.6974], ["Te", "8j", 0.2263, 0.3388, 0.6956]], "relaxed_in": "r²SCAN+rVV10", "starting_structure": "a calculated one from the Alexandria database"}, "values": {"r²SCAN_gap_without_the_coupling_eV": 1.84, "r²SCAN_gap_with_the_coupling_eV": 1.58, "valence_top_at": "Γ", "conduction_bottom_at": "zone-boundary point k = (0, 1, 0)", "valence_spin_splitting_meV": 0, "valence_spin_splitting_coefficient_α_eV_Å": 0, "conduction_spin_splitting_meV": 0, "conduction_spin_splitting_coefficient_α_eV_Å": 0}, "ground_state": {"method": "r²SCAN+rVV10", "program": "dft", "energy_above_hull_meV_per_atom": 5, "magnetic_order": "none"}, "notes_on_the_results": {"notes": ["Without the coupling, the valence edge at Γ has three levels within 263 meV. With it, the second pair of levels there lies 170 meV lower than the first, and the third 928 meV lower. The closest fit to one threefold level has a split-off energy of 813 meV. That doesn't count as a value, since without the coupling another level lies 666 meV lower, and the coupling here may be strong enough to mingle the two.", "Without the coupling, the conduction edge isn't a threefold level that lies clear of the other bands, so it gets no split-off energy."]}, "run_times": {"this_property": ["r²SCAN single point (12 atoms, 3×3×3 k-mesh): 21 s on 4 vCPUs (Intel Xeon).", "r²SCAN single point (12 atoms, 100 k-points): 6 s on 16 vCPUs (AMD EPYC).", "r²SCAN single point with band energies, 3 runs (12 atoms, 3×3×3 k-mesh): from 6 s (bands at 34 k-points) to 70 s (bands at 72 k-points) on 16 vCPUs, summing to 97 s.", "r²SCAN+SOC single point with band energies (12 atoms, 3×3×3 k-mesh, with a search for the band edges over many further k-points): 10 s on 16 vCPUs (AMD EPYC).", "Together these used 32 vCPU-minutes."]}}